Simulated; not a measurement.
{"material": "amorphous SiO₂/largely crystalline HfO₂ with an oxide layer of 75% Ge and 25% Nb", "family": "dipole layers between amorphous silica and largely crystalline hafnia", "design": {"dopant": "Nb", "codopant": "Ge", "share": 75}, "added_cations_1e14_per_cm2": {"Ge": 5.44, "Nb": 1.81}, "method": "Learned potentials made this structure. NEP89 quenched the two films, and PET-MAD relaxed them, and then, with every mass set to 25 u, melted the middle of the stack at 5000 K, held it at 3200 K for 4.5 ps, cooled it to 1400 K in 9 ps and then to 100 K, and relaxed it. r²SCAN at 500 eV (PAW, Γ point, dipole correction) then relaxed it for up to 12 steps, towards 0.12 eV/Å. Atoms tagged 0 stayed where the potentials put them, and those tagged 2 moved as one body. The undoped stacks' and crystalline oxides' values were calculated beforehand in the DFT code, with the same PAW files. A threshold shift is the vacuum step of a blank, which is the same stack with a layer of HfO₂, less this stack's.", "check_against_measurements": "This method missed its check: for six elements, differences between mean shifts were 0.32 V off, where 0.25 was allowed and predicting no change gives 0.44. That supports a large change's direction, and not its size. The other quantities are unchecked. No measured shift was compared for Ge. No measured shift was compared for Nb.", "limits": "There is no silicon channel, gate metal or fixed charge, and the layer was put at the interface by hand. The potentials have no explicit long-range electrostatics. PET-MAD's energies favour large dipoles more than r²SCAN's do, so it probably exaggerates differences between layers. The slab's free faces can set its gap. The melt's height is fixed by an assumed volume for each oxide, which the added thickness mostly repeats.", "note": "This is one small glass. Its step scatters from glass to glass by 0.6 to 1.2 V, depending on the layer, so only the mean of many is a prediction. A state's shares are as the DFT code divides it among the atoms, and another division would give other shares.", "zero_of_the_shifts": "The blank only adds HfO₂ to HfO₂, which should shift nothing, yet its vacuum step lies 0.26 ± 0.05 V from that of the stack with no layer, for an unknown cause. So the zero of these shifts is unsure by about that much, and those from the blank were mostly more negative than the measured ones. This layer's mean shift is negative from the blank and positive from the stack with no layer, so the calculation doesn't show which way it moves a threshold.", "threshold_shift_of_all_cells_V": {"mean": -0.084, "standard_error": 0.078, "cells": 128, "mean_from_the_stack_with_no_layer": 0.18}, "r2SCAN": {"vacuum_step_hafnia_less_silica_eV": -1.658, "slab_gap_eV": 3.714, "highest_filled_state_shares": {"O": 0.96, "Si": 0.0, "Hf": 0.04, "Ge": 0.0, "Nb": 0.0}, "lowest_empty_state_shares": {"O": 0.33, "Si": 0.0, "Hf": 0.02, "Ge": 0.05, "Nb": 0.61}, "threshold_shift_V": 0.651, "largest_force_left_eV_per_angstrom": 0.117, "dopants": {"Ge": {"effective_coordination_number": 4.1, "oxygen_bond_angstrom": 1.77, "share_of_its_oxygens_on_Si": 0.14, "share_of_its_oxygens_on_Hf": 0.48}, "Nb": {"effective_coordination_number": 4.64, "oxygen_bond_angstrom": 1.918, "share_of_its_oxygens_on_Si": 0.0, "share_of_its_oxygens_on_Hf": 0.6}}, "Si_O_Si_bridges": 46, "oxygens_on_one_Si": 4, "O_O_bonds": 0}, "structure_from_the_learned_potentials": {"cell_angstrom": [10.5, 10.5, 29.0], "elements": "O Si O Si O O O O O O Si O Si O O O O Si O Si O O O Si O O Si O O O O Si Si Si O O Si O Si O O O O O O O Si Si Si O Si O Si Si O Si O O O O Si O Si Si O O O O O O Si O O Hf O O Hf Hf Hf Hf O Hf O O Hf O Hf Hf Hf Hf O Hf O O O Hf O O Hf Hf O O O O O O O O O O O Hf Hf O O O O O Hf O Hf Hf O Hf Hf O O O Hf O O O O O O O Hf O O O O O O O Ge O Ge O Ge O Ge O O O O O Ge O Nb O Nb O O O O Ge O O O", "tags": "0111001110100100101001000110011000001110001100011101000001111011111110112112122221121222211112211221122221221212112122212112111222211211111212111111111111111111111111111", "positions_angstrom": [[3.092, 1.121, 7.453], [9.492, 8.282, 11.342], [5.238, 5.814, 9.829], [5.794, 10.116, 10.429], [2.183, 6.984, 5.662], [3.866, 6.94, 7.702], [1.261, 2.104, 9.465], [10.14, 8.174, 9.834], [2.608, 1.011, 11.467], [9.058, 6.115, 8.371], [2.811, 10.023, 10.745], [5.565, 9.463, 7.294], [1.804, 0.98, 8.418], [0.303, 5.696, 10.293], [3.583, 2.873, 5.639], [0.832, 9.074, 6.3], [8.208, 1.683, 10.524], [8.568, 6.41, 6.86], [2.164, 10.156, 9.275], [7.041, 9.083, 7.856], [3.903, 4.361, 7.936], [10.461, 8.004, 12.621], [1.005, 6.893, 7.973], [4.42, 4.039, 6.422], [9.868, 6.897, 5.971], [6.612, 10.32, 11.8], [5.134, 2.705, 10.238], [9.535, 0.22, 5.292], [8.294, 2.97, 7.921], [8.146, 1.291, 13.237], [3.406, 3.481, 15.731], [8.001, 0.454, 5.825], [0.483, 0.132, 6.027], [3.167, 1.306, 5.848], [6.786, 10.088, 5.087], [8.024, 4.979, 6.238], [1.703, 5.322, 11.022], [6.941, 5.143, 11.915], [8.491, 5.334, 11.554], [7.524, 7.674, 7.102], [7.779, 2.079, 5.646], [0.487, 0.898, 7.474], [6.778, 9.207, 9.46], [9.415, 4.889, 12.801], [7.997, 10.326, 7.354], [5.934, 3.531, 6.628], [3.774, 6.914, 6.058], [7.974, 3.031, 9.559], [2.303, 2.423, 10.658], [2.06, 8.812, 11.447], [7.532, 3.424, 6.57], [4.732, 6.399, 12.341], [3.947, 5.738, 8.809], [5.308, 9.598, 5.697], [4.627, 8.132, 5.346], [0.841, 7.464, 6.449], [4.285, 0.281, 5.28], [6.383, 3.383, 9.488], [4.343, 9.476, 10.666], [9.058, 9.837, 11.527], [8.049, 0.59, 11.768], [4.343, 5.45, 5.594], [10.371, 6.727, 9.12], [5.449, 5.279, 11.38], [8.703, 4.256, 10.324], [1.869, 6.262, 12.331], [1.818, 3.754, 11.441], [2.753, 5.721, 9.877], [5.504, 1.145, 10.012], [1.712, 0.873, 5.215], [1.565, 7.845, 12.624], [3.941, 8.777, 16.434], [3.783, 3.069, 21.906], [6.628, 4.791, 18.487], [10.495, 1.585, 19.42], [8.983, 8.315, 23.861], [6.654, 8.341, 18.618], [10.28, 3.064, 23.489], [2.369, 8.317, 22.388], [5.032, 3.065, 23.491], [6.504, 10.065, 22.099], [6.761, 1.248, 18.392], [2.661, 10.32, 18.3], [9.032, 6.564, 21.903], [9.395, 10.11, 19.753], [8.983, 1.317, 23.861], [10.28, 6.564, 23.489], [10.281, 10.064, 23.49], [7.617, 1.314, 22.385], [1.446, 4.956, 18.439], [2.631, 4.8, 20.237], [9.971, 4.378, 14.602], [5.385, 2.788, 17.579], [9.032, 10.063, 21.904], [3.734, 8.317, 23.864], [3.79, 2.95, 19.791], [7.956, 1.304, 20.24], [3.734, 4.821, 23.865], [2.368, 4.818, 22.389], [4.071, 6.561, 19.777], [3.916, 6.505, 15.035], [0.924, 4.815, 23.911], [3.734, 1.318, 23.864], [8.983, 4.816, 23.862], [1.255, 6.566, 22.1], [5.152, 8.433, 19.994], [9.034, 3.065, 21.903], [6.177, 8.314, 23.909], [1.394, 7.929, 16.47], [6.505, 3.064, 22.1], [7.868, 3.039, 18.312], [5.031, 10.064, 23.49], [1.391, 8.323, 18.47], [7.905, 8.229, 20.239], [6.176, 1.314, 23.912], [5.567, 6.583, 18.4], [1.254, 3.065, 22.102], [1.255, 10.067, 22.101], [7.618, 4.814, 22.386], [10.402, 8.347, 20.014], [2.367, 1.316, 22.389], [9.313, 6.587, 19.766], [0.253, 6.602, 18.355], [7.617, 8.315, 22.386], [4.016, 10.149, 19.77], [5.226, 1.386, 19.771], [2.714, 1.264, 20.373], [3.783, 10.066, 21.906], [5.031, 6.564, 23.489], [6.504, 6.564, 22.099], [3.783, 6.568, 21.905], [7.868, 4.877, 20.202], [5.31, 8.85, 14.182], [0.925, 8.315, 23.913], [6.835, 8.342, 16.47], [2.661, 8.323, 20.159], [9.157, 3.059, 19.848], [6.783, 5.005, 16.475], [10.391, 4.625, 19.725], [0.925, 1.314, 23.913], [0.834, 4.35, 16.565], [6.176, 4.814, 23.911], [7.962, 10.054, 18.401], [7.033, 0.787, 16.059], [4.85, 2.546, 15.895], [6.783, 6.633, 14.305], [7.506, 1.933, 14.759], [2.262, 2.872, 18.424], [2.781, 7.788, 15.517], [6.003, 2.866, 14.61], [5.143, 7.074, 13.894], [5.086, 4.553, 19.744], [8.028, 6.605, 18.142], [8.513, 6.971, 11.317], [2.317, 8.372, 13.934], [5.484, 10.067, 17.99], [1.731, 2.98, 15.815], [4.413, 0.85, 15.62], [5.409, 9.751, 15.862], [0.262, 10.039, 18.21], [7.626, 6.549, 15.993], [9.323, 6.129, 15.49], [3.61, 2.707, 9.755], [1.183, 1.467, 16.502], [2.786, 6.484, 18.266], [1.355, 1.09, 18.231], [1.032, 3.219, 14.244], [8.734, 3.047, 15.239], [4.926, 3.717, 11.537]]}, "structure_after_r2SCAN": {"cell_angstrom": [10.5, 10.5, 29.0], "elements": "O Si O Si O O O O O O Si O Si O O O O Si O Si O O O Si O O Si O O O O Si Si Si O O Si O Si O O O O O O O Si Si Si O Si O Si Si O Si O O O O Si O Si Si O O O O O O Si O O Hf O O Hf Hf Hf Hf O Hf O O Hf O Hf Hf Hf Hf O Hf O O O Hf O O Hf Hf O O O O O O O O O O O Hf Hf O O O O O Hf O Hf Hf O Hf Hf O O O Hf O O O O O O O Hf O O O O O O O Ge O Ge O Ge O Ge O O O O O Ge O Nb O Nb O O O O Ge O O O", "tags": "0111001110100100101001000110011000001110001100011101000001111011111110112112122221121222211112211221122221221212112122212112111222211211111212111111111111111111111111111", "positions_angstrom": [[3.092, 1.121, 7.453], [9.526, 8.162, 11.379], [5.287, 5.734, 9.762], [5.785, 10.057, 10.421], [2.183, 6.984, 5.662], [3.866, 6.94, 7.702], [1.263, 2.086, 9.484], [10.187, 8.076, 9.888], [2.652, 0.987, 11.461], [9.058, 6.115, 8.371], [2.815, 9.997, 10.738], [5.565, 9.463, 7.294], [1.804, 0.98, 8.418], [0.338, 5.588, 10.248], [3.583, 2.873, 5.639], [0.832, 9.074, 6.3], [8.223, 1.575, 10.481], [8.568, 6.41, 6.86], [2.165, 10.147, 9.27], [7.041, 9.083, 7.856], [3.903, 4.361, 7.936], [10.496, 7.971, 12.674], [1.005, 6.893, 7.973], [4.42, 4.039, 6.422], [9.868, 6.897, 5.971], [6.592, 10.294, 11.796], [5.144, 2.622, 10.198], [9.535, 0.22, 5.292], [8.294, 2.97, 7.921], [8.29, 1.127, 13.189], [3.536, 3.083, 15.606], [8.001, 0.454, 5.825], [0.483, 0.132, 6.027], [3.167, 1.306, 5.848], [6.786, 10.088, 5.087], [8.024, 4.979, 6.238], [1.734, 5.287, 11.011], [6.991, 4.991, 11.846], [8.555, 5.173, 11.551], [7.524, 7.674, 7.102], [7.779, 2.079, 5.646], [0.487, 0.898, 7.474], [6.78, 9.161, 9.459], [9.473, 4.644, 12.772], [7.997, 10.326, 7.354], [5.934, 3.531, 6.628], [3.774, 6.914, 6.058], [7.996, 2.944, 9.544], [2.334, 2.394, 10.654], [2.039, 8.822, 11.473], [7.532, 3.424, 6.57], [4.803, 6.287, 12.233], [3.947, 5.738, 8.809], [5.308, 9.598, 5.697], [4.627, 8.132, 5.346], [0.841, 7.464, 6.449], [4.285, 0.281, 5.28], [6.408, 3.303, 9.481], [4.336, 9.415, 10.665], [9.02, 9.691, 11.49], [8.07, 0.477, 11.717], [4.343, 5.45, 5.594], [10.392, 6.663, 9.118], [5.511, 5.158, 11.289], [8.771, 4.14, 10.293], [1.871, 6.228, 12.317], [1.885, 3.731, 11.442], [2.791, 5.747, 9.902], [5.493, 1.066, 9.953], [1.712, 0.873, 5.215], [1.601, 7.81, 12.63], [4.116, 8.383, 16.375], [4.066, 2.605, 21.785], [6.848, 4.355, 18.381], [10.722, 1.149, 19.274], [9.266, 7.851, 23.739], [6.876, 7.899, 18.528], [10.563, 2.6, 23.367], [2.652, 7.852, 22.266], [5.315, 2.6, 23.369], [6.787, 9.6, 21.977], [6.981, 0.813, 18.299], [2.873, 9.896, 18.192], [9.316, 6.1, 21.782], [9.624, 9.66, 19.621], [9.266, 0.853, 23.739], [10.563, 6.1, 23.367], [10.564, 9.599, 23.368], [7.9, 0.85, 22.264], [1.674, 4.503, 18.314], [2.876, 4.338, 20.101], [10.117, 4.031, 14.518], [5.512, 2.383, 17.544], [9.315, 9.599, 21.782], [4.017, 7.853, 23.743], [4.043, 2.496, 19.648], [8.214, 0.851, 20.124], [4.017, 4.357, 23.743], [2.651, 4.354, 22.268], [4.297, 6.107, 19.649], [3.983, 6.19, 14.877], [1.207, 4.351, 23.79], [4.017, 0.854, 23.742], [9.267, 4.352, 23.74], [1.538, 6.102, 21.978], [5.392, 7.984, 19.897], [9.317, 2.601, 21.781], [6.46, 7.85, 23.787], [1.536, 7.499, 16.382], [6.788, 2.6, 21.978], [8.061, 2.591, 18.202], [5.314, 9.6, 23.368], [1.599, 7.87, 18.373], [8.159, 7.775, 20.121], [6.459, 0.85, 23.79], [5.782, 6.146, 18.287], [1.538, 2.601, 21.98], [1.538, 9.602, 21.979], [7.901, 4.35, 22.264], [10.639, 7.895, 19.893], [2.65, 0.852, 22.268], [9.543, 6.125, 19.639], [0.474, 6.137, 18.246], [7.9, 7.851, 22.264], [4.244, 9.699, 19.652], [5.47, 0.932, 19.687], [2.968, 0.82, 20.253], [4.066, 9.602, 21.784], [5.314, 6.1, 23.368], [6.787, 6.1, 21.977], [4.066, 6.103, 21.783], [8.12, 4.422, 20.082], [5.479, 8.534, 14.12], [1.209, 7.851, 23.791], [7.006, 7.941, 16.382], [2.906, 7.872, 20.036], [9.385, 2.611, 19.724], [6.947, 4.587, 16.376], [10.631, 4.154, 19.596], [1.209, 0.85, 23.791], [0.999, 3.914, 16.459], [6.459, 4.349, 23.789], [8.171, 9.613, 18.294], [7.219, 0.431, 16.012], [4.981, 2.171, 15.85], [6.867, 6.241, 14.245], [7.665, 1.634, 14.75], [2.484, 2.404, 18.295], [2.916, 7.495, 15.418], [6.151, 2.523, 14.595], [5.266, 6.78, 13.822], [5.329, 4.122, 19.655], [8.237, 6.169, 18.03], [8.599, 6.815, 11.382], [2.426, 8.263, 13.927], [5.686, 9.635, 17.912], [1.864, 2.553, 15.659], [4.588, 0.469, 15.576], [5.583, 9.379, 15.817], [0.477, 9.594, 18.09], [7.768, 6.149, 15.903], [9.478, 5.762, 15.42], [3.62, 2.658, 9.711], [1.367, 1.027, 16.353], [3.006, 6.038, 18.144], [1.575, 0.659, 18.08], [1.149, 2.837, 14.104], [8.908, 2.722, 15.256], [4.948, 3.62, 11.502]]}, "run_times": ["melt and quench of 2 cells with the learned potential PET-MAD, 64 runs (169 atoms): 3,325 to 6,371 s each on 4 vCPUs (AMD EPYC, Intel Xeon).", "r²SCAN relaxation, 128 runs (169 atoms): 109 to 1,990 s each on 16 vCPUs (AMD EPYC, Intel Xeon).", "HSE06 single point, 4 runs (169 atoms): 419 to 728 s each on 16 vCPUs (AMD EPYC, Intel Xeon)."]}